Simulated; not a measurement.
{"formula": "BeZnSi2As4", "space_group": "I-4", "property": "piezoelectric response", "method": {"name": "r²SCAN, from the Berry phases and stresses of strained cells, the Born charges and the vibrations at Γ, at 0 K", "program": "dft", "known_error": "In our tests of r²SCAN on three crystals like wurtzite, d₃₃ was 2 to 20% from the measured one, and a soft crystal's coefficients, or those whose electrons' and atoms' parts largely cancel, can be much further off."}, "notes": ["The coefficients are the independent ones of one domain, in Voigt's notation, with x along a and y in the plane of a and b. e is for a held strain, and d for a free crystal.", "The remaining notes are on the crystal's structure and ground state.", "The gap in r²SCAN is typically 20 to 30% too narrow, by our tests."], "caution": "Some of these results are doubtful; see the notes after them.", "structure": {"cell": {"a": 5.464, "c": 10.814}, "sites": [["Be", "2a", 0, 0, 0], ["Zn", "2c", 0, 0.5, 0.25], ["Si", "2b", 0, 0, 0.5], ["Si", "2d", 0, 0.5, 0.75], ["As", "8g", 0.2374, 0.248, 0.8802]], "relaxed_in": "r²SCAN", "starting_structure": "a calculated one from the Open Quantum Materials Database"}, "values": {"largest_longitudinal_e_C_per_m2": 0.16, "largest_longitudinal_d_pC_per_N": 1.1, "largest_shear_d_pC_per_N": 2.2, "size_of_hydrostatic_d_pC_per_N": 0.0, "largest_longitudinal_g_mV_m_per_N": 11.2, "largest_thickness_coupling_k2_percent": 0.1, "largest_shear_thickness_coupling_k2_percent": 0.3, "largest_clamped_film_e31f_C_per_m2": 0.15, "largest_harvesting_figure_GPa": 0.2, "e_C_per_m2": {"e14": 0.13, "e15": 0.0, "e31": 0.02, "e36": 0.15}, "d_pC_per_N": {"d14": 1.9, "d15": 0.1, "d31": 0.2, "d36": 2.2}, "elastic_constants_GPa": {"C11": 133, "C12": 52.1, "C13": 54.7, "C33": 134, "C44": 70.0, "C66": 68.2, "C16": 0.6}}, "ground_state": {"method": "r²SCAN", "program": "dft", "energy_above_hull_meV_per_atom": 10, "magnetic_order": "none"}, "notes_on_the_results": {"notes": ["The longitudinal e is largest in size along (x, y, z) = (0.60, 0.56, 0.58), at +0.16 C/m². Of that, +0.68 comes from the electrons with the atoms held, and −0.52 from the atoms' shifts.", "A plate's most nearly longitudinal thickness vibration has a coupling k² of up to 0.1%, with the plate's normal along (x, y, z) = (0.60, 0.56, 0.57). Along it, the static permittivity with the cell held is 11.6, and the stiffness against stretching is 173 GPa. A shear thickness vibration's k² is up to 0.3%, with the normal along (x, y, z) = (0.03, 0.71, 0.70). Its motion is along (x, y, z) = (1.00, −0.03, −0.02), with an e of 0.14 C/m² in size and a stiffness at zero field of 69.1 GPa. The static permittivity along that normal is 11.6.", "In a film that its substrate holds in the plane, the transverse coefficient e₃₁,f, which is the charge on its faces for a stretch in the plane, is up to 0.15 C/m² in size, with the film's normal along c. With that normal, e₃₁,f is −0.15 C/m² for a stretch along (x, y, z) = (−0.66, 0.75, 0.00), against +0.15 for one across that. Of the −0.15, −0.60 comes from the electrons with the atoms held, and +0.45 from the atoms' shifts. The harvesting figure e₃₁,f²/ε is up to 0.2 GPa, with the normal along c, where the film's relative permittivity is 11.7.", "In size, the largest longitudinal d is 1.1 pC/N, along (x, y, z) = (0.60, 0.55, 0.58). The largest voltage coefficient g of a plate with electrodes on its faces, which is d over the free crystal's permittivity, both along its normal, is 11.2 mV m/N, along (x, y, z) = (0.60, 0.55, 0.57). The largest shear coefficient of any cut is 2.2 pC/N in size, with the field along c, and the shear in the plane normal to the field. The crystal isn't polar, so an equal pressure on all sides gives no polarisation.", "The electrons' and the atoms' parts largely cancel, so e and the figures that follow from it are rough."]}, "run_times": {"this_property": ["r²SCAN DFPT Γ-point phonons, permittivity and Born charges with their ground state (8 atoms, 128 k-points, 432-point k-mesh for the density and further k-points of its own for the field's response): 55 s on 16 vCPUs (AMD EPYC).", "r²SCAN single point with Berry-phase polarisation, 5 runs (8 atoms, 6×6×6 k-mesh): 21 to 45 s each on 4 vCPUs (AMD EPYC), summing to 2.8 min.", "Together these used 26 vCPU-minutes."]}}